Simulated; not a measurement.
{"material": "amorphous SiO₂/largely crystalline HfO₂ with an oxide layer of 75% Be and 25% Tb", "family": "dipole layers between amorphous silica and largely crystalline hafnia", "design": {"dopant": "Be", "codopant": "Tb", "share": 25}, "added_cations_1e14_per_cm2": {"Be": 5.44, "Tb": 1.81}, "method": "Learned potentials made this structure. NEP89 quenched the two films, and PET-MAD relaxed them, and then, with every mass set to 25 u, melted the middle of the stack at 5000 K, held it at 3200 K for 4.5 ps, cooled it to 1400 K in 9 ps and then to 100 K, and relaxed it. r²SCAN in our DFT code at 500 eV (PAW, Γ point, dipole correction) then relaxed it for up to 12 steps, towards 0.12 eV/Å. Atoms tagged 0 stayed where the potentials put them, and those tagged 2 moved as one body. The undoped stacks' and crystalline oxides' values were calculated beforehand in our DFT code, with the same PAW files. A threshold shift is the vacuum step of a blank, which is the same stack with a layer of HfO₂, less this stack's. The learned potential is poor for open 4f shells, so it melted Y in place of Tb, and only the DFT relaxation tells the two apart. There Tb is trivalent, with its 4f electrons held in the core, so their levels are left out of the gap.", "check_against_measurements": "This method missed its check: for six elements, differences between mean shifts were 0.32 V off, where 0.25 was allowed and predicting no change gives 0.44. That supports a large change's direction, and not its size. The other quantities are unchecked. No measured shift was compared for Be. No measured shift was compared for Tb.", "limits": "There is no silicon channel, gate metal or fixed charge, and the layer was put at the interface by hand. The potentials have no explicit long-range electrostatics. PET-MAD's energies favour large dipoles more than r²SCAN's do, so it probably exaggerates differences between layers. The slab's free faces can set its gap. The melt's height is fixed by an assumed volume for each oxide, which the added thickness mostly repeats.", "note": "This is one small glass. Its step scatters from glass to glass by 0.6 to 1.2 V, depending on the layer, so only the mean of many is a prediction. A state's shares are as our DFT code divides it among the atoms, and another division would give other shares.", "caution": "Some of these results are doubtful; see the notes after them.", "zero_of_the_shifts": "The blank only adds HfO₂ to HfO₂, which should shift nothing, yet its vacuum step lies 0.26 ± 0.05 V from that of the stack with no layer, for an unknown cause. So the zero of these shifts is unsure by about that much, and those from the blank were mostly more negative than the measured ones. This layer's mean shift is negative from the blank and positive from the stack with no layer, so the calculation doesn't show which way it moves a threshold.", "threshold_shift_of_all_cells_V": {"mean": -0.131, "standard_error": 0.073, "cells": 128, "mean_from_the_stack_with_no_layer": 0.133}, "r2SCAN": {"vacuum_step_hafnia_less_silica_eV": -1.2, "slab_gap_eV": 4.173, "highest_filled_state_shares": {"Si": 0.0, "O": 0.94, "Hf": 0.05, "Be": 0.0, "Tb": 0.0}, "lowest_empty_state_shares": {"Si": 0.0, "O": 0.39, "Hf": 0.61, "Be": 0.0, "Tb": 0.0}, "threshold_shift_V": -0.632, "largest_force_left_eV_per_angstrom": 0.107, "dopants": {"Be": {"effective_coordination_number": 3.25, "oxygen_bond_angstrom": 1.574, "share_of_its_oxygens_on_Si": 0.44, "share_of_its_oxygens_on_Hf": 0.5}, "Tb": {"effective_coordination_number": 4.77, "oxygen_bond_angstrom": 2.232, "share_of_its_oxygens_on_Si": 0.5, "share_of_its_oxygens_on_Hf": 0.6}}, "Si_O_Si_bridges": 39, "oxygens_on_one_Si": 18, "O_O_bonds": 0}, "structure_from_the_learned_potentials": {"cell_angstrom": [10.5, 10.5, 28.0], "elements": "Si O O O O Si O Si O O O O O O O O Si O O O O Si Si O Si Si Si Si O O O O O O O O O Si O O O Si Si O O O Si O Si Si Si Si O O Si O O O O O O O Si Si O O Si Si O Si O O Hf O O O Hf O O Hf O Hf Hf Hf O O O Hf Hf Hf O O O O O O O O O O O Hf O Hf Hf O O O Hf Hf O Hf O Hf O O O O O Hf Hf O O O O O Hf O O O O Hf Hf O Hf O O O O O O O Hf Hf Be Tb O Be O Tb O Be O O Be Be Be O O O O", "tags": "11111001100110100000000001110111011111111100100110011011011010110000000121211111112121121212121212212222112111111121222221222111221221112222122211111111111111111", "positions_angstrom": [[1.635, 9.172, 11.155], [7.781, 3.469, 12.604], [7.987, 9.709, 12.531], [2.271, 7.732, 10.892], [4.125, 0.101, 10.422], [8.188, 0.898, 6.795], [1.486, 5.811, 5.147], [4.017, 0.165, 12.068], [2.465, 5.386, 12.303], [5.612, 6.841, 7.143], [10.018, 4.666, 8.406], [8.102, 2.521, 10.195], [1.103, 3.703, 18.012], [2.063, 1.444, 7.767], [8.907, 9.162, 10.181], [3.98, 1.221, 5.818], [5.26, 0.381, 6.389], [0.76, 6.857, 7.462], [5.217, 0.581, 7.989], [10.128, 4.132, 5.899], [8.543, 2.496, 7.122], [6.962, 6.324, 7.942], [1.515, 7.2, 6.056], [6.756, 0.891, 5.983], [4.861, 9.972, 9.097], [2.595, 6.102, 10.882], [9.646, 2.23, 10.617], [9.441, 9.138, 16.161], [9.312, 0.175, 5.821], [5.756, 3.678, 10.863], [6.245, 6.041, 11.916], [4.122, 5.831, 10.354], [3.102, 7.544, 6.269], [0.199, 9.079, 12.008], [5.181, 9.784, 12.783], [2.554, 9.879, 12.334], [6.276, 9.406, 9.719], [9.251, 4.274, 12.642], [1.468, 10.197, 9.926], [0.003, 1.794, 9.298], [6.511, 5.61, 9.308], [4.023, 2.345, 14.265], [1.259, 4.335, 5.86], [4.125, 8.691, 8.404], [1.565, 5.584, 9.747], [7.865, 5.227, 7.076], [2.407, 1.551, 6.136], [7.16, 7.491, 13.538], [2.394, 6.304, 17.735], [0.943, 5.465, 8.283], [9.067, 4.085, 7.155], [7.741, 9.157, 9.068], [0.536, 8.997, 16.474], [0.387, 9.993, 7.686], [9.285, 9.849, 11.581], [9.019, 0.161, 16.684], [1.448, 0.438, 5.44], [9.697, 0.899, 11.563], [3.782, 1.579, 12.841], [7.754, 7.709, 8.374], [10.18, 3.455, 11.524], [8.077, 10.421, 8.141], [6.978, 2.731, 11.391], [5.62, 5.276, 10.614], [0.643, 8.482, 5.503], [5.111, 9.277, 6.064], [0.287, 9.986, 6.062], [4.492, 8.036, 6.947], [2.027, 2.975, 5.403], [0.948, 0.635, 8.687], [1.867, 4.512, 7.363], [5.458, 1.796, 14.954], [8.434, 9.655, 21.315], [1.141, 1.105, 17.562], [4.553, 9.648, 22.801], [5.967, 6.235, 18.86], [9.968, 0.681, 18.683], [3.01, 9.586, 15.498], [6.682, 1.454, 17.491], [2.901, 5.719, 14.247], [9.37, 8.96, 14.572], [4.895, 8.027, 18.683], [0.599, 0.894, 22.412], [2.319, 9.86, 17.479], [7.319, 0.906, 21.032], [0.833, 6.417, 18.317], [8.753, 7.944, 17.055], [5.851, 0.901, 22.425], [7.314, 6.297, 17.269], [3.191, 6.139, 21.321], [7.884, 2.94, 15.437], [1.744, 9.641, 22.839], [3.026, 7.828, 17.575], [4.553, 6.143, 22.803], [3.355, 5.807, 19.002], [1.746, 6.138, 22.84], [6.685, 5.622, 15.49], [6.998, 6.155, 22.853], [1.748, 2.64, 22.839], [4.436, 3.713, 16.998], [4.603, 4.399, 20.838], [0.601, 7.892, 22.416], [4.599, 0.896, 20.84], [0.6, 4.391, 22.415], [2.614, 2.627, 17.256], [5.824, 7.775, 16.861], [4.556, 2.651, 22.794], [1.686, 7.177, 14.187], [6.0, 3.837, 15.692], [10.001, 7.966, 18.781], [4.441, 3.956, 14.196], [5.094, 0.882, 18.838], [4.51, 6.873, 13.99], [9.961, 4.527, 18.514], [9.846, 0.906, 20.828], [2.556, 5.521, 16.331], [9.851, 7.9, 20.832], [4.604, 7.891, 20.843], [9.804, 9.655, 22.786], [5.85, 4.401, 22.427], [8.436, 6.155, 21.321], [5.989, 9.626, 18.869], [7.321, 7.903, 21.035], [6.999, 2.652, 22.847], [6.996, 9.652, 22.844], [8.755, 6.234, 19.113], [5.063, 4.308, 18.845], [3.48, 9.687, 19.214], [2.072, 0.891, 21.024], [9.805, 6.149, 22.794], [8.877, 2.631, 18.902], [8.434, 2.656, 21.317], [3.189, 9.642, 21.322], [8.78, 9.643, 19.215], [7.312, 1.039, 15.732], [0.772, 9.544, 18.954], [9.848, 4.403, 20.832], [2.077, 7.89, 21.031], [7.321, 4.408, 21.037], [2.073, 4.391, 21.026], [3.508, 2.705, 19.186], [9.807, 2.651, 22.788], [5.852, 7.898, 22.43], [3.189, 2.643, 21.317], [9.037, 4.088, 15.421], [1.242, 9.115, 14.281], [6.115, 2.653, 19.465], [7.723, 6.496, 12.458], [2.724, 2.322, 15.219], [4.98, 8.753, 15.051], [8.978, 5.782, 12.165], [6.573, 10.411, 12.36], [3.764, 0.859, 17.327], [9.152, 4.927, 16.758], [7.265, 2.741, 18.375], [5.835, 6.741, 13.251], [7.871, 8.846, 13.93], [6.431, 1.31, 11.852], [6.842, 4.19, 17.669], [6.943, 9.769, 14.922], [9.819, 4.203, 14.137]]}, "structure_after_r2SCAN": {"cell_angstrom": [10.5, 10.5, 28.0], "elements": "Si O O O O Si O Si O O O O O O O O Si O O O O Si Si O Si Si Si Si O O O O O O O O O Si O O O Si Si O O O Si O Si Si Si Si O O Si O O O O O O O Si Si O O Si Si O Si O O Hf O O O Hf O O Hf O Hf Hf Hf O O O Hf Hf Hf O O O O O O O O O O O Hf O Hf Hf O O O Hf Hf O Hf O Hf O O O O O Hf Hf O O O O O Hf O O O O Hf Hf O Hf O O O O O O O Hf Hf Be Tb O Be O Tb O Be O O Be Be Be O O O O", "tags": "11111001100110100000000001110111011111111100100110011011011010110000000121211111112121121212121212212222112111111121222221222111221221112222122211111111111111111", "positions_angstrom": [[1.643, 9.164, 11.126], [7.767, 3.516, 12.502], [7.986, 9.706, 12.479], [2.291, 7.727, 10.876], [4.107, 0.111, 10.388], [8.188, 0.898, 6.795], [1.486, 5.811, 5.147], [4.008, 0.153, 12.024], [2.496, 5.335, 12.241], [5.612, 6.841, 7.143], [10.018, 4.666, 8.406], [8.086, 2.52, 10.121], [1.12, 3.614, 17.899], [2.063, 1.444, 7.767], [8.926, 9.159, 10.15], [3.98, 1.221, 5.818], [5.26, 0.381, 6.389], [0.76, 6.857, 7.462], [5.217, 0.581, 7.989], [10.128, 4.132, 5.899], [8.543, 2.496, 7.122], [6.962, 6.324, 7.942], [1.515, 7.2, 6.056], [6.756, 0.891, 5.983], [4.861, 9.972, 9.097], [2.609, 6.095, 10.846], [9.625, 2.236, 10.564], [9.431, 9.078, 16.067], [9.312, 0.175, 5.821], [5.719, 3.65, 10.795], [6.22, 5.996, 11.885], [4.121, 5.833, 10.283], [3.102, 7.544, 6.269], [0.204, 9.083, 11.967], [5.183, 9.783, 12.721], [2.562, 9.86, 12.308], [6.278, 9.408, 9.723], [9.242, 4.315, 12.536], [1.482, 10.203, 9.915], [-0.008, 1.792, 9.261], [6.526, 5.597, 9.297], [4.069, 2.337, 14.161], [1.259, 4.335, 5.86], [4.125, 8.691, 8.404], [1.556, 5.59, 9.74], [7.865, 5.227, 7.076], [2.407, 1.551, 6.136], [7.13, 7.484, 13.464], [2.441, 6.241, 17.638], [0.943, 5.465, 8.283], [9.067, 4.085, 7.155], [7.741, 9.157, 9.061], [0.514, 8.895, 16.43], [0.387, 9.993, 7.686], [9.293, 9.856, 11.543], [9.063, 0.12, 16.562], [1.448, 0.438, 5.44], [9.679, 0.912, 11.523], [3.791, 1.591, 12.736], [7.754, 7.709, 8.374], [10.164, 3.48, 11.432], [8.077, 10.421, 8.141], [6.966, 2.734, 11.318], [5.601, 5.253, 10.572], [0.643, 8.482, 5.503], [5.111, 9.277, 6.064], [0.287, 9.986, 6.062], [4.492, 8.036, 6.947], [2.027, 2.975, 5.403], [0.948, 0.635, 8.687], [1.867, 4.512, 7.363], [5.499, 1.771, 14.826], [8.495, 9.59, 21.182], [1.194, 1.039, 17.43], [4.615, 9.584, 22.668], [6.024, 6.176, 18.746], [10.03, 0.625, 18.566], [2.991, 9.536, 15.401], [6.707, 1.416, 17.348], [2.918, 5.634, 14.18], [9.368, 8.894, 14.481], [4.947, 7.965, 18.556], [0.661, 0.829, 22.279], [2.358, 9.806, 17.378], [7.38, 0.842, 20.899], [0.885, 6.345, 18.216], [8.741, 7.89, 16.952], [5.912, 0.836, 22.292], [7.364, 6.241, 17.155], [3.252, 6.074, 21.188], [7.957, 2.893, 15.319], [1.806, 9.576, 22.706], [3.063, 7.761, 17.457], [4.615, 6.078, 22.67], [3.411, 5.748, 18.89], [1.807, 6.074, 22.707], [6.758, 5.555, 15.358], [7.06, 6.09, 22.72], [1.81, 2.575, 22.706], [4.483, 3.669, 16.886], [4.665, 4.334, 20.705], [0.663, 7.827, 22.283], [4.661, 0.832, 20.707], [0.662, 4.327, 22.282], [2.658, 2.574, 17.142], [5.856, 7.704, 16.74], [4.618, 2.586, 22.662], [1.659, 7.053, 14.149], [6.056, 3.784, 15.587], [10.066, 7.914, 18.647], [4.489, 3.94, 14.088], [5.144, 0.82, 18.708], [4.498, 6.826, 13.945], [9.997, 4.468, 18.392], [9.908, 0.841, 20.695], [2.592, 5.425, 16.254], [9.912, 7.835, 20.7], [4.665, 7.826, 20.71], [9.865, 9.59, 22.653], [5.912, 4.336, 22.294], [8.498, 6.09, 21.188], [6.048, 9.564, 18.738], [7.383, 7.838, 20.902], [7.061, 2.588, 22.714], [7.058, 9.588, 22.712], [8.807, 6.183, 18.988], [5.127, 4.247, 18.724], [3.548, 9.632, 19.082], [2.134, 0.827, 20.891], [9.866, 6.085, 22.661], [8.909, 2.564, 18.776], [8.496, 2.591, 21.184], [3.251, 9.578, 21.189], [8.844, 9.587, 19.072], [7.38, 1.008, 15.614], [0.831, 9.495, 18.87], [9.91, 4.338, 20.699], [2.138, 7.825, 20.898], [7.382, 4.343, 20.904], [2.134, 4.326, 20.893], [3.559, 2.636, 19.054], [9.868, 2.586, 22.655], [5.914, 7.834, 22.297], [3.25, 2.578, 21.184], [9.064, 4.075, 15.304], [1.226, 9.009, 14.213], [6.171, 2.588, 19.347], [7.69, 6.501, 12.376], [2.762, 2.318, 15.104], [4.983, 8.722, 14.96], [8.965, 5.826, 12.063], [6.576, 10.411, 12.304], [3.813, 0.797, 17.194], [9.195, 4.896, 16.645], [7.31, 2.675, 18.255], [5.834, 6.662, 13.241], [7.863, 8.819, 13.854], [6.457, 1.307, 11.794], [6.899, 4.127, 17.548], [6.96, 9.746, 14.843], [9.832, 4.227, 14.02]]}, "notes_on_the_results": {"known_limit": "Where our DFT code holds a lanthanide's 4f shell in the core, it uses pslibrary's PAW files with an added f projector. That projector was set by agreement with VASP, so a repeat in VASP isn't wholly independent. "}, "run_times": ["melt and quench of 2 cells with the learned potential PET-MAD, 64 runs (161 atoms): 2,638 to 6,477 s each on 4 vCPUs (AMD EPYC, Intel Xeon).", "r²SCAN relaxation in our DFT code, 128 runs (161 atoms): 132 to 972 s each on 16 vCPUs (AMD EPYC, Intel Xeon).", "HSE06 single point in our DFT code, 4 runs (161 atoms): 801 to 875 s each on 16 vCPUs (AMD EPYC, Intel Xeon)."]}